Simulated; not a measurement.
{"formula": "Pb2VO2(SeO3)2Cl", "space_group": "P2_1", "property": "the gap's shift by zero-point motion and by warming, and its slope", "method": {"name": "the gap with temperature, starting from the crystal as relaxed in r²SCAN", "program": "VASP 6.6.1; our DFT code; the learned potential PET-OMAD", "settings": {"functional": "r2SCAN"}, "run_in": "r²SCAN", "in_general": "Second-order perturbation theory (Allen, Heine and Cardona, non-adiabatic) shifts the ground state's band edges by PBEsol's or r²SCAN's harmonic phonons, corrected for long polar waves. Thermal expansion comes from a learned potential, which relaxes the crystal itself, and its effect from the ground state's method. Anharmonicity, spin–orbit coupling and excitons are omitted. PBE's zero-point shifts mostly lie within 25% of measured ones (Miglio and others, 2020), and slopes are usually too gentle. A run that names no functional takes r²SCAN where the tool allows that for the crystal, and otherwise PBEsol. In our tests on 15 crystals, r²SCAN's zero-point shifts were 40% over measured ones at the median. PBEsol's shifts are ABINIT's or Quantum ESPRESSO 7.5's, with our own pseudopotentials. r²SCAN's are VASP's, from displaced supercells. Our scripts join the sums and work out α, the expansion, supercells' force constants and, outside ABINIT, the longest waves."}, "values": {"zero-point_shift_of_the_gap_with_r²SCAN's_phonons_in_meV": null, "shift_of_the_gap_at_300_K_from_the_static_crystal's_with_r²SCAN's_phonons_in_meV": null, "change_of_the_gap_with_temperature_near_300_K_with_r²SCAN's_phonons_in_meV/K": null, "change_of_the_gap_with_temperature_near_300_K_at_a_fixed_lattice_with_r²SCAN's_phonons_in_meV/K": null, "zero-point_shift_of_the_gap_at_a_fixed_lattice_with_r²SCAN's_phonons_in_meV": null, "shift_of_the_gap_at_300_K_at_a_fixed_lattice_with_r²SCAN's_phonons_in_meV": null, "band_gap_at_300_K_with_r²SCAN's_phonons_in_eV": null, "Fröhlich_coupling_α_of_the_more_strongly_coupled_carrier_with_r²SCAN's_phonons": null}, "structure": {"cell": {"a": 8.404, "b": 5.297, "c": 10.774, "beta": 112.11}, "sites": [["Pb", "2a", 0.1771, 0, 0.1862], ["Pb", "2a", 0.2982, 0.4585, 0.5028], ["V", "2a", 0.3517, 0.4724, 0.94], ["Se", "2a", 0.1265, 0.963, 0.8052], ["Se", "2a", 0.4897, 0.4534, 0.2737], ["Cl", "2a", 0.1212, 0.9408, 0.4424], ["O", "2a", 0.0864, 0.4136, 0.2555], ["O", "2a", 0.1352, 0.2333, 0.8939], ["O", "2a", 0.1843, 0.7366, 0.934], ["O", "2a", 0.3268, 0.3848, 0.127], ["O", "2a", 0.3341, 0.5108, 0.7862], ["O", "2a", 0.4188, 0.709, 0.334], ["O", "2a", 0.4409, 0.2278, 0.3698], ["O", "2a", 0.4734, 0.1547, 0.969]], "relaxed_in": "r²SCAN", "starting_structure": "a measured one from the Crystallography Open Database"}, "notes_on_the_results": {"notes": ["The gap with temperature, by the non-adiabatic theory of Allen, Heine and Cardona in VASP, with r²SCAN's electrons and harmonic phonons in the ground state's own cell: no result. In r²SCAN a phonon branch is imaginary or nearly so between the wave vectors that were calculated. Either the crystal is close to a distortion or the interpolation fails, and harmonic averages can't be trusted. A second run, in a wider supercell, could outlast the 20 hours that a run is given here."]}, "run_times": {"this_calculation": ["Our DFT code, r²SCAN single point (28 atoms, 36 k-points): 52 s on 4 vCPUs (Intel Xeon).", "Our DFT code, r²SCAN DFPT permittivity and Born charges with their ground state (28 atoms, 36 k-points, further k-points of its own for the field's response): 44 s on 16 vCPUs (AMD EPYC).", "The learned potential PET-OMAD, relaxation, and quasi-harmonic phonons in supercells (28-atom unit cell): 3.9 min on 16 vCPUs (AMD EPYC)."]}}